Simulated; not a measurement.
{"formula": "MnFeSbO6", "space_group": "P4_2nm", "property": "relaxed structure and formation energy", "method": {"name": "r²SCAN+U (U = 1.7 eV on Mn and 2.5 eV on Fe)", "program": "dft", "known_error": "On oxides and halides with a U in our tests, it missed measured formation enthalpies by 0.03 eV per atom and volumes by 1% on average. Its competing phases and elements may have used any of our builds. Put on one zero, their energies agreed within 0.13 meV per atom in nine of ten, but about one magnetic run in fifty ended in another state."}, "notes": ["A learned potential took the relaxation's first steps, and DFT finished it. No distortion of lower symmetry was looked for, except any that an order of spins or orbitals brings, so the crystal may be unstable against one.", "The values with spin–orbit coupling rest on a further run, with no atom moved and the spins started along c. All the others leave it out.", "The hull is built from a list of measured and predicted phases of these elements, in the same method. Most of those were relaxed by a learned potential and then loosely by DFT, which in a few left the potential's cell as it was.", "The energies of the metals with a U, and of O₂, F₂ and Cl₂, each have a shift that is fitted to measured formation enthalpies.", "A label such as O1 counts that element's sites, in the structure's order.", "The formation energy is relative to Mn's fitted energy, Fe's fitted energy, rhombohedral Sb and O₂'s fitted energy.", "Our list of phases has no other structure of this formula, so none was compared.", "Its gap is called direct or indirect in the zone of the magnetic cell, which is twice as large as the crystal's primitive cell and folds its bands.", "In our tests on oxides, the gap in r²SCAN with a U missed measured ones by 0.5 eV on average, and was about as often too wide as too narrow.", "r²SCAN+U can choose the wrong magnetic order, or give one to a crystal that really has none."], "values": {"formation_energy_eV_per_atom": -1.733, "energy_above_hull_meV_per_atom": 8, "band_gap_eV": 1.81, "gap_is_direct": false, "least_direct_gap_eV": 1.95, "density_g_per_cm3": 5.79, "volume_Å3_per_atom": 10.47, "magnetic_order": "antiferromagnetic", "kind_of_order_is_decided_in_this_method": true, "net_moment_μB_per_formula_unit": 0.0, "formation_energy_with_spin_orbit_eV_per_atom": -1.728, "band_gap_with_spin_orbit_eV": 1.8, "dimensions_of_bonding": 3, "is_polar": true, "nearest_neighbours_Å": {"Mn–O": 1.91, "Sb–O": 1.98, "Fe–O": 1.99}, "neighbours": {"Mn": "6 O (4 at 1.91 and 2 at 1.92 Å) [MnO₆ octahedron, angles 80 to 100°]", "Fe": "6 O (2 at 1.99, 2 at 2.00 and 2 at 2.01 Å) [FeO₆ octahedron, angles 77 to 101°]", "Sb": "6 O (2 at 1.98 and 4 at 1.99 Å) [SbO₆ octahedron, angles 76 to 101°]", "O1": "1 Mn at 1.91 Å, 1 Fe at 1.99 Å and 1 Sb at 1.99 Å", "O2": "1 Mn at 1.91 Å, 1 Sb at 1.99 Å and 1 Fe at 2.00 Å", "O3": "1 Mn at 1.92 Å, 1 Sb at 1.98 Å and 1 Fe at 2.01 Å"}, "shortest_distances_of_other_pairs_Å": {"Mn–Fe": 3.01, "Fe–Sb": 3.01, "Mn–Sb": 3.03}, "lowest_mixture_of_other_formulas": [{"formula": "FeSbO4", "space_group": "I4_1md", "share_of_atoms": 0.667, "formation_energy_eV_per_atom": -1.694, "structure_is_from": "the Materials Project"}, {"formula": "MnO2", "space_group": "P4_2/mnm", "share_of_atoms": 0.333, "formation_energy_eV_per_atom": -1.836, "structure_is_from": "the Materials Project"}], "energy_above_that_mixture_meV_per_atom": 8}, "structure": {"cell": {"a": 4.563, "c": 9.05}, "sites": [["Mn", "2a", 0, 0, 0], ["Fe", "2a", 0, 0, 0.3322], ["Sb", "2a", 0, 0, 0.6654], ["O", "4c", 0.192, 0.192, 0.1604], ["O", "4c", 0.1896, 0.1896, 0.8381], ["O", "4c", 0.2028, 0.2028, 0.501]], "relaxed_in": "r²SCAN+U (U = 1.7 eV on Mn and 2.5 eV on Fe)", "before_relaxation": {"source": "a guess, made by putting other elements into another crystal's structure, and relaxing or resizing it with learned potentials", "space_group": "P4_2nm", "cell": {"a": 4.525, "c": 8.927}, "sites": [["Mn", "2a", 0, 0, 0], ["Fe", "2a", 0, 0, 0.3325], ["Sb", "2a", 0, 0, 0.666], ["O", "4c", 0.1883, 0.1883, 0.1623], ["O", "4c", 0.1925, 0.1925, 0.8384], ["O", "4c", 0.2007, 0.2007, 0.4982]]}}, "notes_on_the_results": {"notes": ["Through its 6 O, Mn shares edges with 1 Fe and 1 Sb, and corners with 4 Fe and 4 Sb. Through its 6 O, Fe shares edges with 1 Mn and 1 Sb, and corners with 4 Mn and 4 Sb. Through its 6 O, Sb shares edges with 1 Mn and 1 Fe, and corners with 4 Mn and 4 Fe.", "The relaxed crystal is itself among the listed phases, one built by analogy with a form of FeVSbO₆.", "Occupations of the d shells' natural orbitals, out of 1 for each spin, with U = 2.5 eV on Fe and 1.7 eV on Mn: Mn, majority 0.99 × 3, 0.50, 0.47 and minority 0.32, 0.30, 0.14, 0.13, 0.08; Fe, majority 1.00 × 3, 0.99, 0.98 and minority 0.26, 0.24, 0.11, 0.10, 0.05."]}, "run_times": {"relaxation_and_ground_state": ["The learned potential PET-OMat, first guess at the structure, which DFT may not use (18 atoms): 8 s on 4 vCPUs (Intel Xeon).", "r²SCAN+U single point, 21 runs: from 8 s (18 atoms, 36 k-points, light settings) to 49 s (18 atoms, 75 k-points, spin-polarised) on 4 vCPUs (AMD EPYC), summing to 8.8 min.", "r²SCAN+U single point, 8 runs (spin-polarised): from 16 s (18 atoms, 256 k-points) to 53 s (36 atoms, 128 k-points) on 16 vCPUs (AMD EPYC), summing to 3.7 min.", "r²SCAN+U relaxation, 8 runs (spin-polarised): from 13 s (18 atoms, 75 k-points, 5 steps) to 38 s (36 atoms, 24 k-points, 6 steps) on 16 vCPUs, summing to 2.7 min.", "r²SCAN+U search for the lowest filling of the orbitals (18 atoms, 18 k-points, spin-polarised, light settings): 30 s on 4 vCPUs (AMD EPYC).", "r²SCAN+U single point with band energies, 4 runs (36 atoms, spin-polarised): from 20 s (20 k-points, bands at 14 k-points) to 1.8 min (128 k-points, bands at 66 k-points) on 16 vCPUs (AMD EPYC), summing to 4.2 min.", "r²SCAN+U+SOC single point with band energies (36 atoms, 20 k-points, bands at 14 k-points): 58 s on 16 vCPUs (AMD EPYC).", "Together these used 3.7 vCPU-hours."]}}